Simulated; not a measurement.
{"formula": "La5Ni2Al3", "space_group": "Cmcm", "property": "optical response and colour of a metal", "method": {"name": "r²SCAN", "program": "dft", "known_error": "In our tests on 21 metals, its reflectance near 633 nm missed the measured one by 4 percentage points in the median, but by 19 to 28 in copper, TiN and AuAl₂, and in an earlier test by 38 in VN."}, "notes": ["The spectrum is that of independent particles, without local fields or spin–orbit coupling. The free electrons' damping isn't calculated, but taken as 0.1 eV. The transitions between bands are smeared by 0.1 eV, and their lifetimes, which would smooth peaks and dips, are left out.", "A reflectance is a flat surface's at normal incidence, and the colour is that of its mirror reflection in daylight. They and ε are means over polarisations. The film is free-standing and has that mean ε, and the sunlight is AM1.5G. The sphere is far smaller than the wavelength, and a value for a range is a mean over photon energy.", "r²SCAN misplaces the f levels of La, so the transitions from or to them are unreliable.", "The lowest plasmon is taken as the first energy at which ε₁ rises through zero with an ε₂ under 2, or under 5 if that zero is sharp. The strongest peak of energy loss can lie far higher. Over 8 eV ε₁ often grazes zero, so the plasmon can be many eV wide, and another zero could have counted. Its energy hasn't been tested against measurement."], "structure": {"cell": {"a": 14.283, "b": 6.885, "c": 10.439}, "sites": [["La", "4c", 0, 0.1051, 0.25], ["La", "8e", 0.3751, 0, 0], ["La", "8g", 0.2168, 0.7552, 0.25], ["Ni", "8f", 0, 0.1699, 0.5606], ["Al", "4c", 0, 0.6209, 0.25], ["Al", "8e", 0.1459, 0, 0]], "relaxed_in": "r²SCAN", "starting_structure": "a calculated one from the Materials Project"}, "values": {"unscreened_plasma_energy_of_free_electrons_eV": 1.96, "least_unscreened_plasma_energy_over_polarisations_eV": 1.77, "polarisation_of_plasmon_and_onset": "along c", "lowest_plasmon_eV": 11.89, "interband_onset_eV": null, "reflectance_percent": {"450 nm": 55, "550 nm": 60, "633 nm": 57, "650 nm": 57}, "permittivity_at_633_nm": {"ε1": -2.0, "ε2": 22}, "interband_ε2": {"0.5 eV": 81, "0.75 eV": 49, "1 eV": 40, "1.25 eV": 32, "1.5 eV": 27, "2 eV": 22, "3 eV": 11, "5 eV": 5.2}, "plasmonic_quality_−ε1/ε2_at_633_nm": 0.09, "colour_CIELAB": {"L*": 81, "a*": -4, "b*": 3, "C*": 5}, "sunlight_absorbed_by_an_opaque_piece_percent": 40, "daylight_through_a_10_nm_film_percent": 21, "width_of_hyperbolic_range_eV": 0.0, "absorption_of_a_small_sphere_in_water_um2_per_um3": {"400 to 700 nm": 17, "700 to 1350 nm": 4.9}, "mean_interband_ε2_from_800_to_2500_nm": 43}, "ground_state": {"method": "r²SCAN", "program": "dft", "energy_above_hull_meV_per_atom": 3, "magnetic_order": "none"}, "notes_on_the_results": {"notes": ["The free electrons' plasma energy is 1.96 eV (1.9 along a, 1.8 along b and 2.2 along c). The plasmon is given for light polarised along c, where the crystal conducts best. That polarisation's ε₁ first rises through zero at 0.82 eV, but with an ε₂ of 35 that is too damped to count as a plasmon. The lowest zero that is sharp, or has little loss, is the plasmon at 11.89 eV.", "For light polarised along c, the ε₂ of the transitions between bands is already over 1 at 0.3 eV, the lowest energy that is looked at, so no onset is given. A clear window, in which it stays under 1 just above the plasmon, is looked for only where the plasmon lies under 5 eV.", "At 633 nm, by axis, ε is −5.1 + 22i along a, −2.8 + 22i along b and 1.8 + 22i along c. Depending on the polarisation, it reflects 60% along a, 58% along b and 54% along c, a contrast of 6 points.", "The absorption of a small sphere of it in water has no strong, clear peak between 0.5 and 5 eV, but rises to 101 μm² per μm³ by 5 eV. The sphere's plasmon needs ε₁ near −3.5 and a small ε₂.", "From 1.43 eV to 2.10 eV, ε₁ is negative for one polarisation and positive for another, and that is the widest of several such stretches. But to count as hyperbolic it has to be larger in size than ε₂ in both, and no such range is 0.05 eV wide. Within that stretch it comes nearest at 1.88 eV, where ε is −5.0 + 22i along a, −2.4 + 23i along b and 2.0 + 21i along c."]}, "run_times": {"this_property": ["r²SCAN single point with independent-particle optics (20 atoms, 120 k-points, 281 empty bands): 66 min on 16 vCPUs (AMD EPYC)."]}}